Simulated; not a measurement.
{"formula": "ZrPd6Cu", "space_group": "P4/mmm", "property": "relaxed structure and formation energy", "method": {"name": "r²SCAN", "program": "dft", "known_error": "On alloys and other crystals with few anions or none in our tests, it missed measured formation enthalpies by 0.05 eV per atom and volumes by 1.5% on average. Its competing phases and elements may have used one too. Put on one zero, their energies agreed within 0.13 meV per atom in nine of ten, but about one magnetic run in fifty ended in another state."}, "notes": ["A learned potential took the relaxation's first steps, and DFT finished it. No distortion of lower symmetry was looked for, except any that an order of spins or orbitals brings, so the crystal may be unstable against one.", "The hull is built from a list of measured and predicted phases of these elements, in the same method. Most of those were relaxed by a learned potential and then loosely by DFT, which in a few left the potential's cell as it was.", "In our tests the cohesive energies of 22 transition metals missed by 0.4 eV per atom on average, and a compound carries its elements' errors in proportion.", "The states at the Fermi level are averaged over about 0.1 eV.", "A label such as Pd1 counts that element's sites, in the structure's order.", "The formation energy is relative to ω-Zr (lower in r²SCAN than its usual form), fcc Pd (ferromagnetic in r²SCAN, unlike the real metal; the moments lower that metal by about 10 meV per Pd atom) and fcc Cu.", "Our list of phases has no other structure of this formula, so none was compared."], "values": {"formation_energy_eV_per_atom": -0.472, "energy_above_hull_meV_per_atom": 21, "cohesive_energy_eV_per_atom": 4.75, "band_gap_eV": 0.0, "states_at_fermi_level_per_eV_per_atom": 0.65, "unenhanced_sommerfeld_coefficient_mJ_per_K2_per_mol_of_atoms": 1.54, "density_g_per_cm3": 10.87, "volume_Å3_per_atom": 15.14, "magnetic_order": "none", "dimensions_of_bonding": 3, "is_polar": false, "nearest_neighbours_Å": {"Pd–Pd": 2.73, "Pd–Cu": 2.75, "Zr–Pd": 2.78}, "neighbours": {"Zr": "12 Pd (4 at 2.78 and 8 at 2.80 Å) [cuboctahedron]", "Pd1": "8 Pd at 2.78 Å, 2 Zr at 2.78 Å and 2 Cu at 2.78 Å [cuboctahedron]", "Pd2": "8 Pd (2 at 2.73, 4 at 2.78 and 2 at 2.83 Å), 2 Cu at 2.75 Å and 2 Zr at 2.80 Å [cuboctahedron]", "Cu": "12 Pd (8 at 2.75 and 4 at 2.78 Å) [cuboctahedron]"}, "shortest_distances_of_other_pairs_Å": {"Zr–Zr": 3.92, "Cu–Cu": 3.92, "Zr–Cu": 3.93}, "lowest_mixture_of_other_formulas": [{"formula": "ZrPd5", "space_group": "Cmmm", "share_of_atoms": 0.75, "formation_energy_eV_per_atom": -0.617, "structure_is_by_analogy": true}, {"formula": "PdCu", "space_group": "Pm-3m", "share_of_atoms": 0.25, "formation_energy_eV_per_atom": -0.124, "structure_is_from": "the Materials Project"}], "energy_above_that_mixture_meV_per_atom": 21}, "structure": {"cell": {"a": 5.558, "c": 3.922}, "sites": [["Zr", "1a", 0, 0, 0], ["Pd", "2f", 0, 0.5, 0], ["Pd", "4k", 0.2544, 0.2544, 0.5], ["Cu", "1c", 0.5, 0.5, 0]], "relaxed_in": "r²SCAN", "before_relaxation": {"source": "a calculated one from the Alexandria database", "space_group": "P4/mmm", "cell": {"a": 5.625, "c": 3.956}, "sites": [["Zr", "1a", 0, 0, 0], ["Pd", "2f", 0, 0.5, 0], ["Pd", "4k", 0.2546, 0.2546, 0.5], ["Cu", "1c", 0.5, 0.5, 0]]}}, "notes_on_the_results": {"notes": ["The relaxed crystal is itself among the listed phases, one from Alexandria.", "No lower state came from starting with parallel spins."]}, "run_times": {"relaxation_and_ground_state": ["The learned potential PET-MAD, first guess at the structure, which DFT may not use (8 atoms): 15 s on 4 vCPUs (AMD EPYC).", "r²SCAN single point, 5 runs (8 atoms): from 5 s (250 k-points, light settings) to 10 s (250 k-points, spin-polarised, light settings) on 4 vCPUs, summing to 39 s.", "r²SCAN relaxation (8 atoms, 300 k-points, 6 steps): 12 s on 4 vCPUs (AMD EPYC 9R45).", "r²SCAN single point with band energies (8 atoms, 350 k-points, bands at 194 k-points): 35 s on 4 vCPUs (AMD EPYC).", "Together these used 6.7 vCPU-minutes."]}}